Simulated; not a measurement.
{"formula": "La4SnCBi", "space_group": "Cmcm", "property": "plasma frequency and Fermi velocity", "method": {"name": "r²SCAN", "program": "The DFT code and BoltzTraP2 26.3.1", "known_error": "In our tests on 28 metals, its plasma frequencies missed the measured ones by 13% in the median and were mostly too high, most of all in the magnets Fe and FeSn, at 1.7 and 2.6 times the measured."}, "notes": ["BoltzTraP2 interpolated the bands from 92 irreducible k-points. The sums over the Fermi surface are at 300 K, without spin–orbit coupling. The plasma frequency is Drude's, unscreened. All electrons are taken to have one mean free path λ, which isn't calculated. Correlations that make electrons heavier are left out.", "These are the figures of the magnetic order that is given, and can change much with that order."], "caution": "The crystal's structure or ground state is in some doubt; see the notes after the results.", "values": {"plasma_frequency_eV": 1.84, "rms_fermi_velocity_1e5_m_per_s": 2.88, "resistivity_times_mean_free_path_1e-16_ohm_m2": 44.5, "lowest_plasma_frequency_eV": 1.28, "highest_plasma_frequency_eV": 2.2, "resistivity_times_mean_free_path_along_best_axis_1e-16_ohm_m2": 31.0, "resistivity_times_mean_free_path_along_worst_axis_1e-16_ohm_m2": 83.5, "spin_polarisation_of_current_percent": 9}, "structure": {"cell": {"a": 7.185, "b": 17.278, "c": 7.177}, "sites": [["La", "4c", 0, 0.0779, 0.25], ["La", "4c", 0, 0.4108, 0.25], ["La", "8d", 0.25, 0.25, 0], ["Sn", "4c", 0, 0.889, 0.25], ["C", "4c", 0, 0.2713, 0.25], ["Bi", "4c", 0, 0.61, 0.25]], "relaxed_in": "r²SCAN", "starting_structure": "a calculated one from the Alexandria database"}, "ground_state": {"method": "r²SCAN", "program": "dft", "energy_above_hull_meV_per_atom": 46, "magnetic_order": "ferromagnetic"}, "notes_on_the_results": {"notes": ["The plasma frequency is 2.20 eV along c, 1.93 along a and 1.28 along b, with a root mean square of 1.84.", "The resistivity times λ is 31.0 × 10⁻¹⁶ Ω m² along c, 43.0 along a and 83.5 along b, with a harmonic mean of 44.5.", "The mean plasma frequency is 1.36 eV for the majority spin and 1.24 eV for the minority spin, which add in squares. In these sums the two spins have 0.34 and 0.16 states per eV and atom, with root-mean-square velocities of 2.58 and 3.44 × 10⁵ m/s. With one relaxation time, the current's spin polarisation is 9%, in favour of the majority spin.", "The remaining notes are on the crystal's structure and ground state.", "DFT often gives a metal weak moments that the real one lacks, so this one's may not be real."]}, "run_times": {"this_property": ["r²SCAN single point with band energies, 3 runs (14 atoms, 200 k-points, spin-polarised): from 32 s (bands at 92 k-points) to 98 s (bands at 320 k-points) on 16 vCPUs (AMD EPYC), summing to 2.9 min.", "BoltzTraP2, band interpolation and Boltzmann transport, 2 runs (14 atoms): 4 s (16 bands, 42 irreducible k-points) and 4 s (17 bands, 92 irreducible k-points) on 4 vCPUs (AMD EPYC).", "Together these used 47 vCPU-minutes."]}}